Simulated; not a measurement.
{"molecule": "MgCp(vinyl)", "what": "The cross section and rate for the ionisation of (cyclopentadienyl)(vinyl)magnesium by electrons, with its polarisability, in the gas", "formula": "C7H8Mg", "ligands": {"Cp": "cyclopentadienyl", "vinyl": "vinyl"}, "about": "Each species is calculated as one molecule in vacuum, in its lowest form found. Molecules are chosen to fill series, and some have never been made.", "series": ["The ions of Mg(vinyl)X, in the gas", "The ions of MgCpX, in the gas", "The ions of MgCp₂₋ₙ(vinyl)ₙ, in the gas"], "method": {"structure": "The lowest form found of the neutral, a singlet, from starts that the learned potential OrbMol-v2 proposed. It was relaxed in ωB97X-D3(BJ), in PySCF.", "cross_section": "The binary-encounter-Bethe (BEB) model of Kim and Rudd (Phys. Rev. A 50, 3954), a formula with no fitted constant, on the binding and kinetic energies of Hartree–Fock orbitals from PySCF 2.15.1. Those are in def2-TZVP. The level with the largest share (93%) of the orbital that ωB97X-D3(BJ)'s ion lacks is moved to ωB97M-V's vertical ionisation energy, as is any that lies above that, and the others keep Hartree–Fock's energies, which are often too deep. The rates depend strongly on those levels, so they're rougher than the peak. It's the total over all the ions that a collision gives, but leaves out excitation followed by autoionisation. Orbitals of like energies are listed together. Atoms beyond Ne have that basis uncontracted, and SBKJC core potentials, after Huo and Kim (Chem. Phys. Lett. 319, 576). Ionisation from those cores is left out.", "on_G₀W₀'s_levels": "The same sum, on ωB97X-D3(BJ)'s orbitals in that basis, with their binding energies from PySCF's G₀W₀ (density-fitted, by analytic continuation), and with no level moved. Each estimates a band of the photoelectron spectrum, without spin–orbit coupling, though beyond about 20 eV a real band often breaks up into satellites. Levels that DFT puts deeper than 40 eV only keep DFT's energies, and are marked so. A level's make-up is Löwdin's, in the free atoms' orbitals.", "dipole_and_polarisability": "ωB97M-V without its VV10 term, in PySCF, with all electrons in x2c-TZVPPall and diffuse functions. The polarisability is the electronic part alone, from the dipole in small static fields."}, "checks_against_measurements": ["On 13 measured peak cross sections of main-group molecules (etchants, CO2 and halides of Si, Ga, Ge and Sn), BEB on Hartree–Fock's levels is off by a mean of 1.54 Å² (20.6%), and it misses the limits that were set beforehand (20% in values, 50% in their differences, and 85% of those with the right sign). Its mean signed error is -9.8%, and its largest is 3.71 Å². Its differences between related molecules are 38% off, and 10 of the 11 that are clearly not zero have the right sign. On those 13, BEB on G₀W₀'s levels is off by 22.7%, and misses the limits too. On 7 more (alcohols, oxides of nitrogen and C2H2), which are too few to judge, the two are off by 12.5% and 20.6%, or 16.1% and 19.5% with a rough value for SiMe4.", "The rates, and the cross sections away from the peak, aren't checked.", "On 240 measured photoelectron bands up to 20 eV, of 50 small closed-shell molecules with no metal (matched in order), G₀W₀ is off by a mean of 0.24 eV (1.6%) and at most 1.0 eV, which passes the limit of 3% that was set beforehand. On 58 measured first bands of closed shells, many with heavy atoms, G₀W₀ is off by a mean of 0.15 eV (1.3%) and at most 0.5 eV, which passes the limit of 3% that was set beforehand. Radicals' aren't checked.", "On 16 measured polarisabilities (of hydrides, halides, three metallocenes and OsO4), ωB97M-V is off by a mean of 0.31 Å³ (3.6%), which passes the limit of 6% that was set beforehand, as do its trends. It had no case like this one, so this counts as unchecked."], "vertical_ionisation_energy_eV": {"ωB97M-V": 8.88, "PBE0-D3(BJ)": 8.59, "r²SCAN-D4": 8.39, "B2GP-PLYP-D3(BJ)": 8.88, "CCSD(T)": 8.9}, "Hartree–Fock_orbitals_[binding_eV,kinetic_eV,electrons]": [[9.0, 27.4, 4, "moved to the ionisation energy"], [9.4, 24.3, 2], [10.0, 27.3, 2], [14.1, 31.7, 2], [14.5, 36.6, 4], [15.0, 23.0, 2], [15.1, 34.1, 4], [15.9, 25.6, 2], [19.3, 25.8, 2], [19.8, 32.7, 2], [20.2, 35.5, 4], [26.3, 41.0, 4], [26.8, 40.0, 2], [32.0, 37.4, 2], [305.5, 435.9, 14]], "BEB_cross_section_Å²": {"10 eV": 0.543, "12 eV": 1.99, "15 eV": 3.96, "20 eV": 7.84, "30 eV": 13.4, "50 eV": 17.7, "70 eV": 18.4, "100 eV": 17.7, "200 eV": 13.7, "500 eV": 7.9, "1000 eV": 4.76}, "its_peak": {"eV": 69, "Å²": 18.4}, "BEB_rate_coefficient_for_Maxwellian_electrons_m³_per_s": {"kT = 2 eV": {"value": 8.9e-16, "with_the_methods'_highest_and_lowest_ionisation_energies": [8.9e-16, 1.1e-15]}, "kT = 3 eV": {"value": 5.8e-15, "with_the_methods'_highest_and_lowest_ionisation_energies": [5.8e-15, 6.7e-15]}, "kT = 5 eV": {"value": 3.1e-14, "with_the_methods'_highest_and_lowest_ionisation_energies": [3.1e-14, 3.4e-14]}, "kT = 10 eV": {"value": 1.4e-13, "with_the_methods'_highest_and_lowest_ionisation_energies": [1.4e-13, 1.5e-13]}}, "on_G₀W₀'s_levels": {"G₀W₀_levels_[binding_eV,kinetic_eV,electrons,make-up]": [[9.0, 29.3, 4, "98% C 2p"], [9.5, 26.9, 4, "82% C 2p"], [13.1, 32.5, 2, "64% C 2p, 30% H 1s"], [13.3, 37.1, 4, "78% C 2p"], [13.8, 24.6, 2, "88% C 2p"], [13.9, 35.1, 4, "70% C 2p, 27% H 1s"], [14.7, 25.2, 2, "71% C 2p, 23% H 1s"], [17.6, 26.1, 2, "57% C 2p, 30% H 1s"], [17.9, 33.6, 2, "32% H 1s, 32% C 2p"], [18.1, 36.3, 4, "48% C 2p, 25% C 2s"], [22.6, 41.7, 4, "56% C 2s, 30% C 2p"], [23.1, 40.7, 2, "67% C 2s"], [27.1, 38.0, 2, "64% C 2s, 25% C 2p"], [279.5, 435.5, 14, "99% C 1s", "DFT's"]], "BEB_cross_section_Å²": {"10 eV": 0.52, "12 eV": 1.93, "15 eV": 4.33, "20 eV": 8.79, "30 eV": 15.0, "50 eV": 19.6, "70 eV": 20.2, "100 eV": 19.3, "200 eV": 14.9, "500 eV": 8.56, "1000 eV": 5.14}, "its_peak": {"eV": 68, "Å²": 20.2}, "BEB_rate_coefficient_for_Maxwellian_electrons_m³_per_s": {"kT = 2 eV": 9e-16, "kT = 3 eV": 6.1e-15, "kT = 5 eV": 3.4e-14, "kT = 10 eV": 1.6e-13}, "agreement": "Its first level, at 8.99 eV, is 1% above ωB97M-V's vertical ionisation energy. Its peak is 10% above that on Hartree–Fock's levels, and its rate at kT = 3 eV is 5% above theirs."}, "in_ωB97M-V": {"dipole_moment_D": 1.13, "mean_polarisability_Å³": 15.1}, "atoms_in_ωB97X-D3(BJ)_Å": "Mg 0.000 0.000 0.000; C -2.112 -0.673 0.662; C -2.171 -0.352 -0.722; C -1.884 1.034 -0.865; C -1.647 1.570 0.431; C -1.788 0.515 1.376; H -2.309 -1.652 1.103; H -2.418 -1.043 -1.530; H -1.874 1.593 -1.802; H -1.423 2.612 0.664; H -1.690 0.606 2.458; C 2.574 -1.364 0.703; C 2.005 -0.479 -0.136; H 2.010 -1.874 1.498; H 3.639 -1.640 0.657; H 2.700 -0.053 -0.878", "run_times": ["ωB97X-D3(BJ) relaxations of a neutral species, with its vibrations, and its single points in four functionals and with spin–orbit coupling, and its ions at that structure, its Hartree–Fock orbitals and its dipole in small fields, in PySCF (16 atoms): 549 s on 8 vCPUs (AMD EPYC).", "ωB97X-D3(BJ) single points of a neutral and its cation, with the neutral's Hartree–Fock orbitals and G0W0 levels, in PySCF (16 atoms): 79 s on 8 vCPUs (AMD EPYC)."]}